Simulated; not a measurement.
{"formula": "Na3Co(CO3)2Cl", "space_group": "Fd-3", "property": "relaxed structure and formation energy", "method": {"name": "r²SCAN+U (U = 2.3 eV on Co)", "program": "dft", "known_error": "On oxides and halides with a U in our tests, it missed measured formation enthalpies by 0.03 eV per atom and volumes by 1% on average. Its competing phases and elements may have used any of our builds. Put on one zero, their energies agreed within 0.13 meV per atom in nine of ten, but about one magnetic run in fifty ended in another state."}, "notes": ["The hull is built from a list of measured and predicted phases of these elements, in the same method. Most of those were relaxed by a learned potential and then loosely by DFT, which in a few left the potential's cell as it was.", "The energies of the metals with a U, and of O₂, F₂ and Cl₂, each have a shift that is fitted to measured formation enthalpies.", "Our list of phases has no other structure of this formula, so none was compared.", "In our tests on oxides, the gap in r²SCAN with a U missed measured ones by 0.5 eV on average, and was about as often too wide as too narrow.", "r²SCAN+U can choose the wrong magnetic order, or give one to a crystal that really has none."], "caution": "Some of these results are doubtful; see the notes after them.", "values": {"formation_energy_eV_per_atom": -1.811, "energy_above_hull_meV_per_atom": 0, "band_gap_eV": 3.33, "gap_is_direct": false, "least_direct_gap_eV": 3.42, "density_g_per_cm3": 2.75, "volume_Å3_per_atom": 13.17, "magnetic_order": "antiferromagnetic", "kind_of_order_is_decided_in_this_method": true, "net_moment_μB_per_formula_unit": 0.0, "dimensions_of_bonding": 3, "is_polar": false, "nearest_neighbours_Å": {"C–O": 1.29, "Co–O": 2.1, "Na–O": 2.34, "Na–Cl": 2.84}, "neighbours": {"Na": "4 O (2 at 2.34 and 2 at 2.43 Å) and 2 Cl at 2.84 Å [2 more O at 3.16 Å]", "Co": "6 O at 2.10 Å [CoO₆ octahedron, angles 86 to 94°]", "C": "3 O at 1.29 Å", "O": "1 C at 1.29 Å, 1 Co at 2.10 Å and 2 Na at 2.34 and 2.43 Å", "Cl": "6 Na at 2.84 Å"}, "shortest_distances_of_other_pairs_Å": {"Na–C": 3.15, "Na–Co": 3.25, "Na–Na": 3.53}, "lowest_mixture_of_other_formulas": [{"formula": "Na2CO3", "space_group": "C2/m", "share_of_atoms": 0.462, "formation_energy_eV_per_atom": -1.949, "structure_is_from": "the Materials Project"}, {"formula": "CoCO3", "space_group": "R-3c", "share_of_atoms": 0.385, "formation_energy_eV_per_atom": -1.523, "structure_is_from": "the Materials Project"}, {"formula": "NaCl", "space_group": "Fm-3m", "share_of_atoms": 0.154, "formation_energy_eV_per_atom": -2.086, "structure_is_from": "the Materials Project"}], "energy_above_that_mixture_meV_per_atom": -5}, "measured": ["Measured at 123 K: a = 13.996 Å (Zheng et al., Acta Crystallographica C, 2011; COD 2018287). The relaxed volume is 0.1% smaller. In the measured cell, the relaxed fractional coordinates put every atom within 0.02 Å of its measured place.", "Measured: volume 13.18 Å³/atom (123 K, diffraction)."], "structure": {"origin_choice": 2, "cell": {"a": 13.992}, "sites": [["Na", "48f", 0.4007, 0.125, 0.125], ["Co", "16c", 0, 0, 0], ["C", "32e", 0.2175, 0.2175, 0.2175], ["O", "96g", 0.017, 0.1027, 0.2748], ["Cl", "16d", 0.5, 0.5, 0.5]], "relaxed_in": "r²SCAN+U (U = 2.3 eV on Co)", "before_relaxation": {"source": "a measured one from the Crystallography Open Database", "space_group": "Fd-3", "origin_choice": 2, "cell": {"a": 13.996}, "sites": [["Na", "48f", 0.4007, 0.125, 0.125], ["Co", "16c", 0, 0, 0], ["C", "32e", 0.2172, 0.2172, 0.2172], ["O", "96g", 0.0165, 0.1032, 0.2742], ["Cl", "16d", 0.5, 0.5, 0.5]]}}, "notes_on_the_results": {"notes": ["A learned potential took the first steps in at least one of the crystal's relaxations, and DFT finished the one that gave this structure. The crystal may be unstable against a distortion of lower symmetry.", "Through its 4 O and 2 Cl, Na shares edges with 4 Na and 2 Co, and corners with 6 Na (Na–Cl–Na 103 to 180°) and 4 C. Through its 6 O, Co shares edges with 6 Na, and corners with 6 C. Through its 3 O, C shares corners with 6 Na and 3 Co.", "The formation energy is relative to bcc Na, Co's fitted energy, graphite, O₂'s fitted energy and Cl₂'s fitted energy.", "The relaxed crystal is itself among the listed phases, one from the Materials Project, and the Materials Project or the COD lists a sample in its space group.", "Occupations of the d shells' natural orbitals, out of 1 for each spin, with U = 2.3 eV on Co: Co, majority 1.00 × 3, 0.99 × 2 and minority 1.00, 0.99, 0.11, 0.10, 0.03.", "The electrons with a U may settle in several states, and this is the lowest that a search found in this cell. The orbitals with a U have less symmetry than the starting structure, and the atoms were free to follow.", "The least direct gap lies at Γ.", "The search for the ground state also went on from the structure and moments of another calculation of this crystal, which had ended lower than its usual starts, and whose times aren't counted here. That calculation began from the same starting structure."]}, "run_times": {"relaxation_and_ground_state": ["The learned potential PET-OMat, first guess at the structure, which DFT may not use (52 atoms): 11 s on 4 vCPUs (AMD EPYC).", "r²SCAN+U single point, 10 runs (spin-polarised): from 10 s (52 atoms, 16 k-points) to 62 s (52 atoms, 4×4×4 k-mesh) on 16 vCPUs (AMD EPYC), summing to 3.9 min.", "r²SCAN+U single point, 3 runs (52 atoms, light settings): from 14 s (16 k-points) to 27 s (2×2×2 k-mesh, spin-polarised) on 4 vCPUs (AMD EPYC), summing to 67 s.", "r²SCAN+U search for the lowest filling of the orbitals, 2 runs (52 atoms, spin-polarised, light settings): 46 s (2×2×2 k-mesh) and 5.7 min (4 k-points) on 4 vCPUs (AMD EPYC).", "r²SCAN+U search for the lowest filling of the orbitals (52 atoms, 9 k-points, spin-polarised, light settings): 42 s on 16 vCPUs (Intel Xeon).", "r²SCAN+U relaxation (52 atoms, 16 k-points, spin-polarised, 5 steps): 20 s on 16 vCPUs (AMD EPYC).", "r²SCAN+U single point, 4 runs (52 atoms, spin-polarised): from 34 s (2×2×2 k-mesh, light settings) to 1.7 min (4×4×4 k-mesh) on 16 vCPUs (Intel Xeon), summing to 3.7 min.", "r²SCAN+U relaxation, 3 runs (52 atoms, spin-polarised, 2 steps): from 23 s (16 k-points) to 79 s (4×4×4 k-mesh) on 16 vCPUs (Intel Xeon), summing to 2.4 min.", "r²SCAN+U single point with band energies, 2 runs (52 atoms, 4×4×4 k-mesh, spin-polarised): 2.0 min (bands at 5 k-points) and 3.8 min (bands at 60 k-points) on 16 vCPUs (Intel Xeon).", "Together these used 5.0 vCPU-hours."]}}